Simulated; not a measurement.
{"formula": "YHf2N3", "space_group": "P-3m1", "property": "electron–phonon coupling and superconductivity", "method": {"name": "Harmonic phonons and their coupling to the electrons by linear response in r²SCAN, without spin–orbit coupling, and then the isotropic Eliashberg equations, with an assumed μ* of 0.13, the conventional value (arXiv:cond-mat/9604124), which we take at the phonons' root mean square energy", "program": "dft", "known_error": "In our tests on 39 superconductors it gave 0.3 to 5.5 times the measured transition temperature, and typically 1.3 times, on 20 its λ was typically 1.5 times the value inferred from experiment, and a few metals that hardly superconduct, or don't, got transitions of up to 12 K."}, "notes": ["The mesh of phonons stands for a supercell 14 Å wide. The electrons' smearing of 0.4 eV, with which the phonons were calculated, can hide a weak charge-density wave. For the sums over the Fermi surface, the phonons and their coupling were interpolated onto a much denser mesh.", "Our own script gets the gap at 0 K, which is Δ and not 2Δ, from the isotropic transition by Mitrović's fit, the coherence length from that gap, and the penetration depth from λ and the plasma energy, as means over directions for a crystal without defects."], "structure": {"cell": {"a": 3.262, "c": 8.09}, "sites": [["Y", "1a", 0, 0, 0], ["Hf", "2d", "1/3", "2/3", 0.3379], ["N", "1b", 0, 0, 0.5], ["N", "2d", "1/3", "2/3", 0.8121]], "relaxed_in": "r²SCAN", "starting_structure": "a calculated one from the Open Quantum Materials Database"}, "values": {"electron_phonon_coupling_lambda": 0.59, "lambda_by_the_element_that_moves": {"Y": 0.09, "Hf": 0.27, "N": 0.24}, "three_lowest_branches_share_of_lambda_percent": 19, "most_strongly_coupled_share_of_the_zone_that_gives_half_of_lambda_percent": 43, "superconducting_temperature_K": 4.4, "superconducting_temperature_at_other_mu_star_K": {"0.10": 6.6, "0.16": 2.8}, "superconducting_temperature_anisotropic_K": 4.6, "superconducting_temperature_by_mcmillans_formula_K": 5.2, "superconducting_temperature_by_allen_and_dynes_formula_K": 5.4, "superconducting_gap_meV": 0.68, "gap_spread_percent": 42, "london_penetration_depth_nm": 36, "coherence_length_nm": 180, "sommerfeld_coefficient_with_phonon_enhancement_mJ_per_K2_per_mol_of_formula_units": 5.6, "states_of_both_spins_at_fermi_level_per_eV_per_atom": 0.25, "plasma_energy_eV": 6.8, "root_mean_square_fermi_speed_1e6_m_per_s": 0.95, "coupling_weighted_logarithmic_mean_phonon_energy_meV": 29, "coupling_weighted_root_mean_square_phonon_energy_meV": 40, "lambda_times_mean_square_phonon_energy_meV2": 970, "phonon_energy_below_which_half_of_lambda_lies_meV": 24, "highest_phonon_energy_meV": 66}, "ground_state": {"method": "r²SCAN", "program": "dft", "energy_above_hull_meV_per_atom": 16, "magnetic_order": "none"}, "notes_on_the_results": {"notes": ["The anisotropic transition temperature is from equations that let the gap vary over the Fermi surface, and follow the density of states away from the Fermi level. At a quarter of that temperature, the middle 90% of the states at the Fermi level have gaps of 0.53 to 0.82 meV, a spread of 42% of their mean.", "With an eighth of the points on the mesh for the Fermi surface, λ comes out within 1%, and the transition 0.1 K lower. The full mesh's density of states is within 3% of the converged one. The phonons' own mesh wasn't refined. At q = (0, 0, 0.5) and q = (0.5, 0, 0.5) in the reciprocal axes of the cell that is given, where a distortion would double the primitive cell, the phonons are merely interpolated, so an instability there could be missed."]}, "run_times": {"this_property": ["r²SCAN single point, 2 runs (6 atoms): 3 s (144 k-points) and 6 s (1,125 k-points) on 4 vCPUs (Intel Xeon 6975P-C).", "r²SCAN relaxation (6 atoms, 576 k-points, 4 steps): 8 s on 4 vCPUs (AMD EPYC 9R45).", "r²SCAN DFPT electron–phonon coupling with its ground state, Boltzmann resistivity and Eliashberg equations (6 atoms, 288 k-points, 36-point q-mesh, 7,776-point fine k- and q-mesh): 42 min on 60 vCPUs (Intel Xeon).", "Together these used 42 vCPU-hours."]}}